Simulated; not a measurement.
{"formula": "C13H13FN2OS", "space_group": "P-1", "property": "spin–orbit splittings at the band edges", "method": {"name": "r²SCAN with spin–orbit coupling", "program": "dft", "known_error": "In our tests on 11 semiconductors with no atom heavier than tellurium, r²SCAN's split-off energies were typically 5% under the measured ones (in Carrier and Wei, arXiv:cond-mat/0403409), while its gaps are usually too narrow, and its spin splittings have had only one test against measurement (Sakano et al., arXiv:1205.3005)."}, "notes": ["The bands, and so the gap, were made self-consistent with spin–orbit coupling, with no atom moved.", "The crystal has an inversion, which with time reversal keeps every level twofold, so no band's spins are split.", "Coordinates of k are in the reciprocal axes of the conventional cell.", "The remaining notes are on the crystal's structure and ground state.", "In a crystal of molecules, the gap in r²SCAN+rVV10 was typically 35 to 45% narrower than by G₀W₀ in our tests."], "values": {"r²SCAN_gap_without_the_coupling_eV": 2.78, "r²SCAN_gap_with_the_coupling_eV": 2.78, "valence_top_at": "near k = (0.25, −0.46, 0.17)", "conduction_bottom_at": "near k = (0, 0.12, −0.42)", "valence_spin_splitting_meV": 0, "valence_spin_splitting_coefficient_α_eV_Å": 0, "conduction_spin_splitting_meV": 0, "conduction_spin_splitting_coefficient_α_eV_Å": 0}, "structure": {"cell": {"a": 7.091, "b": 7.985, "c": 12.294, "alpha": 104.19, "beta": 92.52, "gamma": 107.24}, "sites": [["C", "2i", -0.0152, 0.206, 0.0585], ["C", "2i", 0.013, 0.0661, 0.6692], ["C", "2i", 0.0394, 0.8406, 0.8402], ["C", "2i", 0.0277, 0.6117, 0.2754], ["C", "2i", 0.0982, 0.1335, 0.347], ["C", "2i", 0.1082, 0.8155, 0.3014], ["C", "2i", 0.1252, 0.1801, 0.2346], ["C", "2i", 0.1766, 0.2721, 0.0336], ["C", "2i", 0.2017, 0.8045, 0.5832], ["C", "2i", 0.213, 0.1177, 0.6629], ["C", "2i", 0.3157, 0.2457, 0.2057], ["C", "2i", 0.3552, 0.3063, 0.69], ["C", "2i", 0.3431, 0.2919, 0.1042], ["H", "2i", 0.0639, 0.4352, 0.6622], ["H", "2i", 0.0644, 0.4439, 0.8067], ["H", "2i", 0.0739, 0.3799, 0.4515], ["H", "2i", 0.1408, 0.8112, 1.0014], ["H", "2i", 0.1524, 0.5585, 0.2709], ["H", "2i", 0.189, 0.894, 0.8198], ["H", "2i", 0.2461, 0.1667, 0.3925], ["H", "2i", 0.3374, 0.3721, 0.6237], ["H", "2i", 0.3323, 0.39, 0.769], ["H", "2i", 0.4544, 1.0241, 0.6361], ["H", "2i", 0.4434, 0.2611, 0.2638], ["H", "2i", 0.5073, 0.3024, 0.6964], ["H", "2i", 0.4898, 0.3431, 0.0799], ["O", "2i", 0.2871, 0.8867, 0.2955], ["N", "2i", 0.0057, 0.7547, 0.5832], ["N", "2i", 0.3027, 0.9854, 0.6291], ["S", "2i", 0.326, 0.6602, 0.528], ["F", "2i", 0.2026, 0.3175, 0.9349]], "relaxed_in": "r²SCAN+rVV10", "starting_structure": "a measured one from the Crystallography Open Database"}, "ground_state": {"method": "r²SCAN+rVV10", "program": "dft", "energy_above_hull_meV_per_atom": 215, "magnetic_order": "none"}, "notes_on_the_results": {"notes": ["Without the coupling, neither edge is a threefold level that lies clear of the other bands, so no split-off energy is given."]}, "run_times": {"this_property": ["r²SCAN single point, 2 runs (62 atoms): 13 s (18 k-points) and 43 s (80 k-points) on 16 vCPUs (Intel Xeon).", "r²SCAN single point with band energies, 2 runs (62 atoms, 18 k-points): 26 s (bands at 45 k-points) and 69 s (bands at 94 k-points) on 16 vCPUs (Intel Xeon).", "r²SCAN+SOC single point with band energies (62 atoms, 18 k-points, with a search for the band edges over many further k-points): 42 s on 16 vCPUs (Intel Xeon).", "Together these used 51 vCPU-minutes."]}}